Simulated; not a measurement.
{"series": "Capture at the (0/-1) level of La_Zr in Hf₀.₅Zr₀.₅O₂ in hafnia's polar orthorhombic form, with Hf and Zr in alternate (001) planes, alone and with a neighbouring defect", "what_changes": "the neighbour", "about": "These values are gathered from the members' own records, and the series may have further members that aren't given here. A pair of members is compared in the methods that have both. The methods disagree on it if two put it in opposite orders, each by more than any stated margin, and it's otherwise too close to tell if one is within that margin. Signs are counted likewise. A percentage is null where the mean size is within the margin. Agreement between methods doesn't show that they're right.", "quantities": [{"quantity": "the level above the valence band, in eV", "methods_and_checks": ["DFT, in supercells of 120 to 224 sites, with the screened hybrid HSE06, r²SCAN with 1/ε∞ of exact exchange (DD-r²SCAN), the middle-range hybrid HISS and plain r²SCAN. Each has its own band edges and its own curves, along the line between the two charges' minima. A small v is a vacancy. HSE06's levels passed their lab check, missing 55 measured ones, mostly in Si, Ge and GaN, by 0.13 eV on average (10% of the gap), while HISS's and r²SCAN's failed it. HSE06's differences within a host missed by 0.14 eV, nearly their own mean size, its only three in oxides were about 0.4 eV too shallow, and no gate oxide or silicon nitride was checked."], "members": [{"member": "La_Zr", "note": "Its own record has further notes. The search for starts, in HSE06 or r²SCAN, met a state well under its own lowest La_Zr(0), at this charge or another, in which the host had rearranged further or another defect had formed. That state wasn't taken as a start.", "HSE06": 0.75, "DD-r²SCAN": 1.11, "HISS": 1.18, "r²SCAN": 0.15}, {"member": "La_Zr–v_O", "note": "It lies on site 1 of O's 4 kinds (1 Hf and 2 Zr at a mean 2.11 Å in the crystal).", "HSE06": 4.56, "DD-r²SCAN": 5.0, "HISS": 5.23, "r²SCAN": 3.8}, {"member": "La_Zr–H_i", "note": "-1 is never the stable charge. Its own record has further notes. It's outside the gap in r²SCAN.", "HSE06": 5.39, "DD-r²SCAN": 5.8, "HISS": 6.09, "r²SCAN": 4.54}, {"member": "C_O–La_Zr", "HSE06": 3.26, "DD-r²SCAN": 3.7, "HISS": 3.93, "r²SCAN": 2.5}, {"member": "F_O–La_Zr", "note": "It lies on site 1 of O's 4 kinds (1 Hf and 2 Zr at a mean 2.11 Å in the crystal). -1 is never the stable charge if another defect of the same atoms counts at -2. Its own record has further notes. It's outside the gap in r²SCAN.", "HSE06": 5.32, "DD-r²SCAN": 5.71, "HISS": 5.99, "r²SCAN": 4.48}, {"member": "Al_Hf–La_Zr", "note": "-1 is never the stable charge. Its own record has further notes.", "HSE06": 1.81, "HISS": 2.45, "r²SCAN": 0.79}, {"member": "Al_Zr–La_Zr", "note": "-1 is never the stable charge. Its own record has further notes.", "HSE06": 1.89, "DD-r²SCAN": 2.09, "r²SCAN": 0.86}, {"member": "La_Zr–Si_Hf", "note": "Its own record has further notes. The search for starts, in HSE06 or r²SCAN, met a state well under its own lowest La_Zr–Si_Hf(0), at this charge or another, in which the host had rearranged further or another defect had formed. That state wasn't taken as a start.", "HSE06": 0.96, "HISS": 1.4, "r²SCAN": 0.32}, {"member": "La_Zr–Sc_Hf", "note": "-1 is never the stable charge. Its own record has further notes.", "HSE06": 1.52, "DD-r²SCAN": 1.72, "HISS": 2.12, "r²SCAN": 0.51}, {"member": "La_Zr–Ti_Hf", "note": "Its own record has further notes. The search for starts, in HSE06 or r²SCAN, met a state well under its own lowest La_Zr–Ti_Hf(0), at this charge or another, in which the host had rearranged further or another defect had formed. That state wasn't taken as a start.", "HSE06": 0.88}, {"member": "Ga_Hf–La_Zr", "note": "-1 is never the stable charge. Its own record has further notes.", "DD-r²SCAN": 1.98, "HISS": 2.41, "r²SCAN": 0.74}, {"member": "La_Zr–Sr_Hf", "HSE06": 0.8, "DD-r²SCAN": 1.14, "HISS": 1.22}, {"member": "La_Zr–Y_Hf", "note": "-1 is never the stable charge. Its own record has further notes.", "DD-r²SCAN": 1.53, "HISS": 1.91, "r²SCAN": 0.3}, {"member": "La_Zr–Y_Zr", "note": "-1 is never the stable charge. Its own record has further notes.", "HSE06": 1.36, "DD-r²SCAN": 1.55, "HISS": 1.94, "r²SCAN": 0.34}, {"member": "La_Hf–La_Zr", "note": "-1 is never the stable charge. Its own record has further notes.", "HSE06": 1.47, "DD-r²SCAN": 1.64, "HISS": 2.06, "r²SCAN": 0.4}, {"member": "La_Zr–Ta_Hf", "HSE06": 4.8, "DD-r²SCAN": 5.13, "HISS": 5.33, "r²SCAN": 4.06}, {"member": "La_Zr–W_Hf", "HSE06": 3.76, "DD-r²SCAN": 4.01, "HISS": 4.2, "r²SCAN": 3.07}]}, {"quantity": "the mean of the two charges' relaxation energies, in eV", "methods_and_checks": ["DFT, in supercells of 120 to 224 sites, with the screened hybrid HSE06, r²SCAN with 1/ε∞ of exact exchange (DD-r²SCAN), the middle-range hybrid HISS and plain r²SCAN. Each has its own band edges and its own curves, along the line between the two charges' minima. A small v is a vacancy. These missed their lab check: 20 in HSE06, mostly in GaN, were too large by 0.17 eV on average (53% of their mean), as an offset and not a factor, though changes within a host were good to 28%."], "members": [{"member": "La_Zr", "note": "Its own record has further notes. HSE06's, DD-r²SCAN's and r²SCAN's rest on an extended curve.", "DD-r²SCAN": 1.4, "HISS": 1.52}, {"member": "La_Zr–v_O", "note": "It lies on site 1 of O's 4 kinds (1 Hf and 2 Zr at a mean 2.11 Å in the crystal).", "HSE06": 0.83, "DD-r²SCAN": 0.85, "HISS": 0.9, "r²SCAN": 0.74}, {"member": "La_Zr–H_i", "note": "-1 is never the stable charge. Its own record has further notes. HSE06's, DD-r²SCAN's, HISS's and r²SCAN's rest on an extended curve.", "HSE06": 0.9, "DD-r²SCAN": 0.95, "HISS": 0.96}, {"member": "C_O–La_Zr", "HSE06": 1.12, "HISS": 1.21, "r²SCAN": 1.04}, {"member": "F_O–La_Zr", "note": "It lies on site 1 of O's 4 kinds (1 Hf and 2 Zr at a mean 2.11 Å in the crystal). -1 is never the stable charge if another defect of the same atoms counts at -2. Its own record has further notes. HSE06's, DD-r²SCAN's, HISS's and r²SCAN's rest on an extended curve.", "HSE06": 0.93, "DD-r²SCAN": 0.96, "HISS": 0.99}, {"member": "Al_Hf–La_Zr", "note": "-1 is never the stable charge. Its own record has further notes. HSE06's, DD-r²SCAN's, HISS's and r²SCAN's rest on an extended curve. In r²SCAN the relaxation energy of Al_Hf–La_Zr(0) is from a calculated point that the curves leave out, where the carrier has partly spread.", "HSE06": 3.26, "DD-r²SCAN": 3.32, "HISS": 3.8}, {"member": "Al_Zr–La_Zr", "note": "-1 is never the stable charge. Its own record has further notes. HSE06's, DD-r²SCAN's, HISS's and r²SCAN's rest on an extended curve. In r²SCAN the relaxation energy of Al_Zr–La_Zr(0) is from a calculated point that the curves leave out, where the carrier has partly spread.", "HSE06": 3.37, "DD-r²SCAN": 3.43, "HISS": 3.9}, {"member": "La_Zr–Si_Hf", "note": "Its own record has further notes. HSE06's and r²SCAN's rest on an extended curve.", "HSE06": 1.5, "DD-r²SCAN": 1.54, "HISS": 1.68}, {"member": "La_Zr–Sc_Hf", "note": "-1 is never the stable charge. Its own record has further notes. HSE06's, HISS's and r²SCAN's rest on an extended curve. In r²SCAN the relaxation energy of La_Zr–Sc_Hf(0) is from a calculated point that the curves leave out, where the carrier has partly spread.", "HSE06": 3.19, "DD-r²SCAN": 3.29, "HISS": 3.75}, {"member": "La_Zr–Ti_Hf", "note": "Its own record has further notes. HSE06's and r²SCAN's rest on an extended curve.", "DD-r²SCAN": 1.29, "HISS": 1.44, "r²SCAN": 0.96}, {"member": "Ga_Hf–La_Zr", "note": "-1 is never the stable charge. Its own record has further notes. HSE06's, DD-r²SCAN's, HISS's and r²SCAN's rest on an extended curve.", "HSE06": 3.35, "DD-r²SCAN": 3.41, "HISS": 3.89, "r²SCAN": 2.69}, {"member": "La_Zr–Sr_Hf", "note": "HSE06's, DD-r²SCAN's and r²SCAN's rest on an extended curve.", "DD-r²SCAN": 1.36, "HISS": 1.4, "r²SCAN": 1.0}, {"member": "La_Zr–Y_Hf", "note": "-1 is never the stable charge. Its own record has further notes. HSE06's, DD-r²SCAN's, HISS's and r²SCAN's rest on an extended curve. In HSE06 and r²SCAN the relaxation energy of La_Zr–Y_Hf(0) is from a calculated point that the curves leave out, where the carrier has partly spread.", "HSE06": 3.15, "DD-r²SCAN": 3.19, "HISS": 3.71}, {"member": "La_Zr–Y_Zr", "note": "-1 is never the stable charge. Its own record has further notes. r²SCAN's rests on an extended curve.", "HSE06": 3.15, "DD-r²SCAN": 3.24, "HISS": 3.73, "r²SCAN": 2.52}, {"member": "La_Hf–La_Zr", "note": "-1 is never the stable charge. Its own record has further notes. HSE06's, DD-r²SCAN's, HISS's and r²SCAN's rest on an extended curve.", "HSE06": 3.23, "DD-r²SCAN": 3.3, "HISS": 3.91}, {"member": "La_Zr–Ta_Hf", "note": "r²SCAN's rests on an extended curve.", "HSE06": 0.89, "DD-r²SCAN": 0.95, "HISS": 1.01, "r²SCAN": 0.75}, {"member": "La_Zr–W_Hf", "HSE06": 0.97, "DD-r²SCAN": 1.01, "HISS": 1.06, "r²SCAN": 0.88}]}, {"quantity": "the classical barrier to capturing an electron, in eV, where the level is in the gap and the curves give one under 2.5", "methods_and_checks": ["DFT, in supercells of 120 to 224 sites, with the screened hybrid HSE06, r²SCAN with 1/ε∞ of exact exchange (DD-r²SCAN), the middle-range hybrid HISS and plain r²SCAN. Each has its own band edges and its own curves, along the line between the two charges' minima. A small v is a vacancy. These missed their lab check: half of 16 in HSE06 were 0.12 to 2.3 eV where the measured activation energy is under 0.09, so a high one doesn't show that the real capture is slow."], "members": [{"member": "La_Zr", "note": "Its own record has further notes."}, {"member": "La_Zr–v_O", "note": "It lies on site 1 of O's 4 kinds (1 Hf and 2 Zr at a mean 2.11 Å in the crystal).", "HSE06": 0.02, "DD-r²SCAN": 0.09, "HISS": 0.05, "r²SCAN": 0.0}, {"member": "La_Zr–H_i", "note": "-1 is never the stable charge. Its own record has further notes. HSE06's and DD-r²SCAN's rest on an extended curve.", "DD-r²SCAN": 0.04, "HISS": 0.08}, {"member": "C_O–La_Zr"}, {"member": "F_O–La_Zr", "note": "It lies on site 1 of O's 4 kinds (1 Hf and 2 Zr at a mean 2.11 Å in the crystal). -1 is never the stable charge if another defect of the same atoms counts at -2. Its own record has further notes. HSE06's, DD-r²SCAN's and HISS's rest on an extended curve.", "HSE06": 0.09, "DD-r²SCAN": 0.02, "HISS": 0.05}, {"member": "Al_Hf–La_Zr", "note": "-1 is never the stable charge. Its own record has further notes. HSE06's and HISS's rest on an extended curve.", "HSE06": 0.01, "HISS": 0.02}, {"member": "Al_Zr–La_Zr", "note": "-1 is never the stable charge. Its own record has further notes. HSE06's, DD-r²SCAN's, HISS's and r²SCAN's rest on an extended curve.", "HSE06": 0.02, "DD-r²SCAN": 0.0, "HISS": 0.03, "r²SCAN": 0.0}, {"member": "La_Zr–Si_Hf", "note": "Its own record has further notes."}, {"member": "La_Zr–Sc_Hf", "note": "-1 is never the stable charge. Its own record has further notes. HSE06's, DD-r²SCAN's and HISS's rest on an extended curve.", "HSE06": 0.0, "DD-r²SCAN": 0.01, "HISS": 0.0}, {"member": "La_Zr–Ti_Hf", "note": "Its own record has further notes."}, {"member": "Ga_Hf–La_Zr", "note": "-1 is never the stable charge. Its own record has further notes. HSE06's, DD-r²SCAN's, HISS's and r²SCAN's rest on an extended curve.", "HSE06": 0.02, "DD-r²SCAN": 0.0, "HISS": 0.03, "r²SCAN": 0.0}, {"member": "La_Zr–Sr_Hf"}, {"member": "La_Zr–Y_Hf", "note": "-1 is never the stable charge. Its own record has further notes. HSE06's is 0.0 to 0.1, by where the extension begins. HISS's rests on an extended curve.", "HISS": 0.0}, {"member": "La_Zr–Y_Zr", "note": "-1 is never the stable charge. Its own record has further notes. DD-r²SCAN's and r²SCAN's rest on an extended curve.", "HSE06": 0.0, "DD-r²SCAN": 0.02, "HISS": 0.0, "r²SCAN": 0.01}, {"member": "La_Hf–La_Zr", "note": "-1 is never the stable charge. Its own record has further notes. HSE06's and HISS's rest on an extended curve.", "HSE06": 0.0, "HISS": 0.0}, {"member": "La_Zr–Ta_Hf", "note": "DD-r²SCAN's, HISS's and r²SCAN's rest on an extended curve.", "HSE06": 0.0, "DD-r²SCAN": 0.02, "HISS": 0.01, "r²SCAN": 0.03}, {"member": "La_Zr–W_Hf", "r²SCAN": 0.09}]}, {"quantity": "the classical barrier to capturing a hole, in eV, where the level is in the gap and the curves give one under 2.5", "methods_and_checks": ["DFT, in supercells of 120 to 224 sites, with the screened hybrid HSE06, r²SCAN with 1/ε∞ of exact exchange (DD-r²SCAN), the middle-range hybrid HISS and plain r²SCAN. Each has its own band edges and its own curves, along the line between the two charges' minima. A small v is a vacancy. These missed their lab check: half of 16 in HSE06 were 0.12 to 2.3 eV where the measured activation energy is under 0.09, so a high one doesn't show that the real capture is slow."], "members": [{"member": "La_Zr", "note": "Its own record has further notes. HSE06's, DD-r²SCAN's and r²SCAN's rest on an extended curve.", "HSE06": 0.03, "DD-r²SCAN": 0.0, "HISS": 0.01}, {"member": "La_Zr–v_O", "note": "It lies on site 1 of O's 4 kinds (1 Hf and 2 Zr at a mean 2.11 Å in the crystal). HSE06's is over 2.5."}, {"member": "La_Zr–H_i", "note": "-1 is never the stable charge. Its own record has further notes. HSE06's is over 2.5."}, {"member": "C_O–La_Zr"}, {"member": "F_O–La_Zr", "note": "It lies on site 1 of O's 4 kinds (1 Hf and 2 Zr at a mean 2.11 Å in the crystal). -1 is never the stable charge if another defect of the same atoms counts at -2. Its own record has further notes. HSE06's is over 2.5."}, {"member": "Al_Hf–La_Zr", "note": "-1 is never the stable charge. Its own record has further notes.", "DD-r²SCAN": 0.05, "HISS": 0.07}, {"member": "Al_Zr–La_Zr", "note": "-1 is never the stable charge. Its own record has further notes.", "DD-r²SCAN": 0.07, "HISS": 0.08}, {"member": "La_Zr–Si_Hf", "note": "Its own record has further notes. HSE06's, DD-r²SCAN's and r²SCAN's rest on an extended curve.", "HSE06": 0.02, "DD-r²SCAN": 0.01, "HISS": 0.0}, {"member": "La_Zr–Sc_Hf", "note": "-1 is never the stable charge. Its own record has further notes."}, {"member": "La_Zr–Ti_Hf", "note": "Its own record has further notes. HSE06's, DD-r²SCAN's and r²SCAN's rest on an extended curve.", "HSE06": 0.02, "DD-r²SCAN": 0.0, "HISS": 0.0}, {"member": "Ga_Hf–La_Zr", "note": "-1 is never the stable charge. Its own record has further notes.", "DD-r²SCAN": 0.08, "HISS": 0.09}, {"member": "La_Zr–Sr_Hf", "note": "HSE06's, DD-r²SCAN's, HISS's and r²SCAN's rest on an extended curve.", "HSE06": 0.03, "DD-r²SCAN": 0.0, "HISS": 0.0}, {"member": "La_Zr–Y_Hf", "note": "-1 is never the stable charge. Its own record has further notes. r²SCAN's rests on an extended curve."}, {"member": "La_Zr–Y_Zr", "note": "-1 is never the stable charge. Its own record has further notes."}, {"member": "La_Hf–La_Zr", "note": "-1 is never the stable charge. Its own record has further notes."}, {"member": "La_Zr–Ta_Hf", "note": "HSE06's is over 2.5."}, {"member": "La_Zr–W_Hf", "note": "HSE06's, DD-r²SCAN's and r²SCAN's rest on an extended curve."}]}]}